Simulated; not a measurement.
{"formula": "MgPtIrO6", "space_group": "P-31c", "property": "band gap and magnetic moments under pressure", "method": {"name": "r²SCAN, from cells of slightly less and more volume with the shape and atoms relaxed, at 0 K", "program": "dft", "known_error": "In our tests of r²SCAN on nine mostly stiff crystals without moments, the gap's dE/d ln V was on average 1.0 eV from the measured one and its dE/dP 7 meV per GPa, though a soft crystal's error per GPa can be many times that, and those tests say nothing of a magnet's slopes."}, "notes": ["The remaining notes are on the crystal's structure and ground state.", "The ground state's band edges weren't searched for again with spin–orbit coupling, so its gap with that may be too wide. The ground state's two gaps alone don't show whether spin–orbit coupling has inverted the bands.", "With spin–orbit coupling a gap in r²SCAN is usually too narrow, unless the bands are inverted, so it needn't be nearer the real one than the gap without.", "The magnetic orders were compared without spin–orbit coupling, which is strong on Ir, and can change which is lowest.", "r²SCAN can choose the wrong magnetic order, or give one to a crystal that really has none."], "caution": "Some of these results are doubtful; see the notes after them.", "values": {"gap_slope_with_pressure_meV_per_GPa": -11.4, "gap_slope_with_log_volume_eV": 1.4, "least_direct_gap_slope_with_log_volume_eV": 1.33, "log_moment_slope_with_log_volume": 0.41, "hydrostatic_bulk_modulus_GPa": 123}, "structure": {"cell": {"a": 5.107, "c": 8.853}, "sites": [["Mg", "2b", 0, 0, 0], ["Pt", "2c", "1/3", "2/3", 0.25], ["Ir", "2d", "2/3", "1/3", 0.25], ["O", "12i", 0.009, 0.3536, 0.6313]], "relaxed_in": "r²SCAN", "starting_structure": "a calculated one from the Alexandria database"}, "ground_state": {"method": "r²SCAN", "program": "dft", "energy_above_hull_meV_per_atom": 75, "band_gap_eV": 0.39, "band_gap_with_spin_orbit_eV": 0.25, "magnetic_order": "antiferromagnetic", "kind_of_order_is_decided_in_this_method": false}, "notes_on_the_results": {"notes": ["With 1% less and more volume (steps of 0.01 in ln V), and the shape and atoms relaxed, in the same magnetic order, the pressure changes by +1.26 and −1.20 GPa, which is a bulk modulus of 123 GPa. Each 1% of volume changes a by 0.17% and c by 0.67%.", "The r²SCAN gap changes by −14 meV when squeezed and by +14 meV when stretched, so dE/d ln V is 1.40 eV and dE/dP is −11.4 meV per GPa.", "The least direct gap changes by −13 meV when squeezed and by +13 meV when stretched, so its dE/d ln V is 1.33 eV and its dE/dP is −10.8 meV per GPa.", "The integral of the spin density's size, which is 0.30 μB per atom, changes by −0.42% when squeezed and by +0.40% when stretched, so d ln m/d ln V is 0.41.", "Spin–orbit coupling may invert the bands, and these values, which leave it out, could then be far off.", "The remaining notes are on the crystal's structure and ground state.", "The magnetic order is undecided, since the states that were compared may fill their orbitals differently.", "In its magnetic order, a distortion strains the crystal by up to 0.3%, which is averaged out in the structure that is given.", "Without a U, the gap in r²SCAN of a compound with moments on an open d shell can be several times too narrow."]}, "run_times": {"this_property": ["r²SCAN relaxation in a fixed cell, 7 runs (36 atoms, 90 k-points, spin-polarised): from 25 s (1 step) to 52 s (5 steps) on 16 vCPUs (AMD EPYC), summing to 4.8 min.", "r²SCAN single point with band energies, 3 runs (36 atoms, 90 k-points, bands at 61 k-points, spin-polarised): 41 to 44 s each on 16 vCPUs (AMD EPYC), summing to 2.1 min.", "Together these used 1.9 vCPU-hours."]}}